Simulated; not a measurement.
{"material": "amorphous SiO₂/largely crystalline HfO₂ with an oxide layer of 75% W and 25% Yb", "family": "dipole layers between amorphous silica and largely crystalline hafnia", "design": {"dopant": "W", "codopant": "Yb", "share": 25}, "added_cations_1e14_per_cm2": {"W": 5.44, "Yb": 1.81}, "method": "Learned potentials made this structure. NEP89 quenched the two films, and PET-MAD relaxed them, and then, with every mass set to 25 u, melted the middle of the stack at 5000 K, held it at 3200 K for 4.5 ps, cooled it to 1400 K in 9 ps and then to 100 K, and relaxed it. r²SCAN in VASP at 420 eV (PAW, Γ point, dipole correction) then relaxed it for up to 12 steps, towards 0.12 eV/Å. Atoms tagged 0 stayed where the potentials put them, and those tagged 2 moved as one body. A threshold shift is the vacuum step of a blank, which is the same stack with a layer of HfO₂, less this stack's. The learned potential is poor for open 4f shells, so it melted Lu in place of Yb, and only the DFT relaxation tells the two apart. There Yb is trivalent, with its 4f electrons held in the core, so their levels are left out of the gap. Our DFT code has no PAW file of Eu, Gd or Yb with 4f in the core, so VASP calculated these cells. The undoped ones are our DFT code's.", "check_against_measurements": "This method missed its check: for six elements, differences between mean shifts were 0.32 V off, where 0.25 was allowed and predicting no change gives 0.44. That supports a large change's direction, and not its size. The other quantities are unchecked. No measured shift was compared for W. No measured shift was compared for Yb.", "limits": "There is no silicon channel, gate metal or fixed charge, and the layer was put at the interface by hand. The potentials have no explicit long-range electrostatics. PET-MAD's energies favour large dipoles more than r²SCAN's do, so it probably exaggerates differences between layers. The slab's free faces can set its gap. The melt's height is fixed by an assumed volume for each oxide, which the added thickness mostly repeats.", "note": "This is one small glass. Its step scatters from glass to glass by 0.6 to 1.2 V, depending on the layer, so only the mean of many is a prediction. A state's shares are of its weight inside VASP's PAW spheres, and another division would give other shares.", "zero_of_the_shifts": "The blank only adds HfO₂ to HfO₂, which should shift nothing, yet its vacuum step lies 0.26 ± 0.05 V from that of the stack with no layer, for an unknown cause. So the zero of these shifts is unsure by about that much, and those from the blank were mostly more negative than the measured ones. This layer's mean shift is negative from the blank and positive from the stack with no layer, so the calculation doesn't show which way it moves a threshold.", "threshold_shift_of_all_cells_V": {"mean": -0.183, "standard_error": 0.09, "cells": 126, "mean_from_the_stack_with_no_layer": 0.083}, "r2SCAN": {"vacuum_step_hafnia_less_silica_eV": -1.352, "slab_gap_eV": 2.535, "highest_filled_state_shares": {"O": 0.97, "Si": 0.01, "Hf": 0.0, "W": 0.0, "Yb": 0.02}, "lowest_empty_state_shares": {"O": 0.22, "Si": 0.0, "Hf": 0.03, "W": 0.72, "Yb": 0.04}, "threshold_shift_V": 0.898, "largest_force_left_eV_per_angstrom": 0.817, "dopants": {"W": {"effective_coordination_number": 4.42, "oxygen_bond_angstrom": 1.842, "share_of_its_oxygens_on_Si": 0.25, "share_of_its_oxygens_on_Hf": 0.61}, "Yb": {"effective_coordination_number": 4.59, "oxygen_bond_angstrom": 2.181, "share_of_its_oxygens_on_Si": 0.67, "share_of_its_oxygens_on_Hf": 0.0}}, "Si_O_Si_bridges": 43, "oxygens_on_one_Si": 11, "O_O_bonds": 0}, "structure_from_the_learned_potentials": {"cell_angstrom": [10.5, 10.5, 31.0], "elements": "O O Si Si Si O O O Si O O Si O O Si O Si O Si Si O O O O O Si O Si O O O O Si O Si Si O O Si O O O O Si O O O O O O Si O O Si O O O O O O Si O Si O Si Si O O O Si Si O O O O O O O Hf O O Hf O Hf O Hf Hf O Hf O Hf Hf O O Hf O O O Hf O O O O O O Hf O O Hf O O Hf O O Hf O Hf O Hf O Hf Hf Hf O Hf O Hf O O O Hf O O O O O O O O O Hf O O Hf O O O O W O O O O Yb O O O O O O O O O O W Yb W W O O O W W", "tags": "11100011100110011011101000011110000000100010011110101111001111101011100022111121112122111221121122212221122111211111211112212211121212112211111211111111111111111111111111111", "positions_angstrom": [[5.044, 8.92, 10.857], [2.179, 9.464, 10.182], [10.345, 5.107, 12.526], [5.177, 0.056, 7.152], [10.236, 8.836, 7.538], [8.065, 0.122, 8.852], [2.77, 3.337, 12.194], [1.362, 9.111, 12.896], [5.958, 2.473, 13.929], [1.141, 4.42, 7.932], [4.697, 5.555, 5.972], [1.388, 2.441, 12.035], [7.198, 9.88, 13.111], [2.021, 5.082, 5.567], [1.091, 3.98, 6.366], [1.188, 5.987, 12.91], [4.227, 0.328, 15.387], [6.965, 6.523, 7.115], [8.985, 9.89, 10.009], [4.676, 4.869, 9.664], [1.465, 6.374, 9.929], [5.476, 10.496, 8.715], [7.975, 6.659, 9.499], [4.266, 1.364, 6.753], [8.49, 2.088, 7.123], [3.159, 6.142, 6.098], [2.283, 10.496, 5.782], [5.152, 10.45, 10.273], [0.214, 3.605, 11.986], [1.354, 1.574, 10.678], [4.775, 6.438, 10.1], [9.384, 10.019, 6.742], [2.674, 8.983, 6.296], [4.204, 9.258, 6.873], [2.622, 1.268, 6.766], [8.585, 3.684, 6.779], [8.774, 4.814, 7.959], [2.877, 6.382, 7.685], [2.333, 0.52, 9.884], [6.706, 0.15, 6.546], [2.934, 7.616, 5.414], [1.292, 8.655, 7.127], [9.174, 1.304, 14.999], [8.154, 0.487, 7.273], [1.854, 2.555, 6.187], [6.426, 0.61, 10.973], [3.165, 4.438, 9.4], [4.933, 1.856, 12.702], [5.121, 3.919, 10.911], [9.471, 7.399, 7.346], [4.372, 3.248, 12.175], [7.084, 4.106, 6.188], [6.757, 6.967, 11.767], [7.551, 0.699, 12.089], [1.336, 1.359, 13.267], [4.206, 7.095, 12.557], [10.009, 3.853, 5.933], [5.543, 4.683, 8.335], [2.429, 8.708, 17.887], [9.255, 5.999, 11.711], [8.207, 7.037, 11.023], [5.17, 4.02, 13.522], [1.743, 10.349, 13.795], [2.164, 1.002, 8.325], [5.24, 7.38, 11.33], [2.068, 5.464, 8.748], [8.449, 9.115, 15.486], [3.842, 0.878, 10.458], [7.343, 1.954, 13.075], [8.352, 6.4, 7.978], [6.032, 5.204, 6.862], [10.206, 9.215, 9.119], [9.396, 3.4, 23.942], [1.89, 10.26, 23.323], [10.058, 1.856, 21.89], [2.874, 5.698, 14.841], [1.719, 3.474, 19.737], [0.961, 1.26, 17.778], [3.333, 8.661, 23.772], [10.243, 5.309, 21.716], [2.142, 5.263, 18.038], [8.798, 5.343, 19.983], [9.975, 8.744, 25.586], [5.989, 3.834, 22.747], [1.921, 1.666, 25.248], [3.102, 1.624, 23.585], [8.918, 8.796, 20.404], [6.832, 2.397, 19.482], [8.658, 1.549, 20.206], [4.15, 3.442, 23.738], [8.708, 1.481, 23.737], [0.9, 0.158, 21.535], [0.169, 8.702, 21.589], [6.832, 4.816, 24.482], [6.065, 10.427, 22.602], [4.117, 3.163, 18.713], [9.787, 7.094, 23.701], [7.234, 7.807, 25.513], [5.958, 6.68, 24.561], [4.908, 1.333, 21.539], [9.901, 10.235, 23.446], [1.526, 3.616, 23.448], [2.002, 8.712, 25.402], [6.782, 2.266, 23.588], [7.203, 7.935, 17.484], [0.647, 6.987, 25.161], [1.744, 6.876, 23.463], [2.133, 1.837, 21.834], [6.076, 7.338, 21.565], [9.268, 2.979, 17.232], [1.913, 5.091, 25.471], [3.341, 4.877, 19.755], [9.642, 3.378, 19.856], [4.923, 0.511, 18.956], [0.922, 7.024, 18.146], [9.916, 4.943, 14.107], [8.741, 5.304, 23.703], [1.091, 10.164, 15.337], [0.801, 3.46, 21.502], [7.705, 8.944, 21.988], [1.13, 6.965, 21.505], [3.044, 5.237, 23.762], [0.533, 3.449, 25.142], [3.274, 0.339, 16.661], [8.403, 8.604, 24.108], [9.917, 1.484, 25.43], [3.506, 8.782, 19.867], [7.683, 4.605, 21.739], [7.699, 10.104, 19.345], [7.4, 10.397, 24.106], [0.647, 3.68, 18.013], [9.937, 5.274, 25.483], [2.267, 10.231, 20.15], [5.418, 8.452, 23.324], [7.439, 6.872, 23.118], [2.448, 5.128, 21.613], [3.963, 6.827, 24.823], [4.329, 0.085, 24.009], [7.685, 0.991, 21.738], [7.57, 7.125, 20.173], [6.317, 9.846, 18.017], [5.048, 5.835, 22.705], [7.24, 5.262, 18.529], [0.709, 10.334, 25.036], [10.092, 7.128, 19.808], [2.24, 7.022, 19.776], [6.587, 7.322, 14.445], [3.381, 10.33, 14.108], [6.095, 6.628, 18.129], [5.518, 9.694, 15.731], [4.98, 6.272, 19.745], [5.149, 1.62, 15.122], [6.999, 3.209, 15.132], [2.101, 7.781, 11.423], [0.058, 9.036, 17.645], [0.648, 6.801, 16.037], [5.284, 6.048, 16.669], [7.233, 0.907, 16.957], [9.98, 0.072, 20.034], [5.008, 8.337, 18.401], [8.954, 0.503, 11.267], [5.289, 9.099, 20.926], [1.064, 3.995, 15.943], [10.086, 5.345, 18.24], [5.111, 2.153, 19.85], [4.862, 5.967, 14.374], [6.962, 9.017, 14.69], [1.408, 10.159, 17.144], [8.584, 8.608, 10.963], [2.989, 8.159, 21.833], [4.845, 3.762, 20.948], [1.089, 5.484, 14.947], [8.185, 2.159, 16.086]]}, "structure_after_r2SCAN": {"cell_angstrom": [10.5, 10.5, 31.0], "elements": "O O Si Si Si O O O Si O O Si O O Si O Si O Si Si O O O O O Si O Si O O O O Si O Si Si O O Si O O O O Si O O O O O O Si O O Si O O O O O O Si O Si O Si Si O O O Si Si O O O O O O O Hf O O Hf O Hf O Hf Hf O Hf O Hf Hf O O Hf O O O Hf O O O O O O Hf O O Hf O O Hf O O Hf O Hf O Hf O Hf Hf Hf O Hf O Hf O O O Hf O O O O O O O O O Hf O O Hf O O O O W O O O O Yb O O O O O O O O O O W Yb W W O O O W W", "tags": "11100011100110011011101000011110000000100010011110101111001111101011100022111121112122111221121122212221122111211111211112212211121212112211111211111111111111111111111111111", "positions_angstrom": [[5.113, 9.03, 10.833], [2.123, 9.626, 10.254], [10.411, 5.255, 12.517], [5.177, 0.056, 7.152], [10.236, 8.836, 7.538], [8.065, 0.122, 8.852], [2.899, 3.558, 12.193], [1.672, 9.231, 13.048], [6.188, 2.768, 13.867], [1.141, 4.42, 7.932], [4.697, 5.555, 5.972], [1.541, 2.627, 12.025], [7.352, 10.11, 13.212], [2.021, 5.082, 5.567], [1.091, 3.98, 6.366], [1.242, 6.232, 12.77], [4.572, 0.632, 15.314], [6.965, 6.523, 7.115], [9.002, 9.92, 10.009], [4.683, 4.971, 9.638], [1.484, 6.429, 9.9], [5.476, 10.496, 8.715], [7.974, 6.686, 9.493], [4.266, 1.364, 6.753], [8.49, 2.088, 7.123], [3.159, 6.142, 6.098], [2.283, 10.496, 5.782], [5.219, 10.565, 10.282], [0.341, 3.763, 12.027], [1.459, 1.803, 10.644], [4.779, 6.566, 9.974], [9.384, 10.019, 6.742], [2.674, 8.983, 6.296], [4.204, 9.258, 6.873], [2.622, 1.268, 6.766], [8.585, 3.684, 6.779], [8.774, 4.814, 7.959], [2.877, 6.382, 7.685], [2.368, 0.657, 9.906], [6.706, 0.15, 6.546], [2.934, 7.616, 5.414], [1.292, 8.655, 7.127], [9.825, 2.068, 14.57], [8.154, 0.487, 7.273], [1.854, 2.555, 6.187], [6.488, 0.719, 10.997], [3.18, 4.478, 9.429], [5.102, 2.112, 12.704], [5.225, 4.119, 10.9], [9.471, 7.399, 7.346], [4.499, 3.485, 12.191], [7.084, 4.106, 6.188], [6.735, 6.998, 11.726], [7.643, 0.814, 12.096], [1.606, 1.499, 13.195], [4.225, 7.22, 12.438], [10.009, 3.853, 5.933], [5.543, 4.683, 8.335], [2.795, 9.004, 17.53], [9.256, 6.062, 11.711], [8.206, 7.083, 11.009], [5.328, 4.296, 13.477], [2.022, 10.555, 13.838], [2.164, 1.002, 8.325], [5.259, 7.479, 11.214], [2.068, 5.464, 8.748], [9.145, 9.123, 14.987], [3.894, 0.968, 10.465], [7.526, 2.134, 13.042], [8.352, 6.4, 7.978], [6.032, 5.204, 6.862], [10.206, 9.215, 9.119], [9.816, 4.071, 23.533], [2.31, 10.932, 22.914], [10.468, 2.478, 21.544], [3.104, 6.03, 14.629], [2.089, 4.106, 19.439], [1.306, 1.927, 17.57], [3.752, 9.332, 23.363], [10.61, 5.904, 21.447], [2.451, 5.838, 17.734], [9.106, 5.938, 19.591], [10.394, 9.416, 25.178], [6.394, 4.508, 22.391], [2.34, 2.337, 24.839], [3.521, 2.295, 23.176], [9.359, 9.452, 19.892], [7.239, 3.161, 19.095], [9.001, 2.208, 19.808], [4.57, 4.114, 23.329], [9.127, 2.153, 23.329], [1.294, 0.792, 21.135], [0.571, 9.353, 21.128], [7.251, 5.488, 24.074], [6.471, 11.098, 22.195], [4.506, 3.901, 18.332], [10.206, 7.766, 23.292], [7.653, 8.478, 25.104], [6.378, 7.352, 24.153], [5.33, 2.069, 21.194], [10.321, 10.907, 23.038], [1.945, 4.288, 23.04], [2.421, 9.383, 24.993], [7.242, 2.978, 23.23], [7.469, 8.585, 16.927], [1.067, 7.658, 24.753], [2.164, 7.547, 23.054], [2.542, 2.436, 21.416], [6.501, 8.052, 21.176], [9.503, 3.341, 17.079], [2.333, 5.763, 25.062], [3.645, 5.532, 19.402], [10.018, 4.019, 19.584], [5.349, 1.274, 18.588], [1.244, 7.545, 17.844], [10.076, 5.205, 14.114], [9.16, 5.975, 23.294], [1.417, 10.569, 15.416], [1.156, 4.084, 21.179], [8.143, 9.604, 21.515], [1.418, 7.566, 21.186], [3.464, 5.908, 23.354], [0.952, 4.12, 24.734], [3.637, 0.754, 16.635], [8.823, 9.275, 23.699], [10.336, 2.155, 25.021], [3.828, 9.299, 19.473], [8.033, 5.306, 21.331], [8.103, 10.81, 18.921], [7.82, 11.068, 23.697], [0.933, 4.168, 17.754], [10.357, 5.946, 25.074], [2.489, 10.772, 19.439], [5.837, 9.123, 22.916], [7.862, 7.562, 22.716], [2.826, 5.794, 21.276], [4.382, 7.499, 24.414], [4.748, 0.756, 23.601], [8.045, 1.681, 21.346], [7.849, 7.868, 19.624], [6.634, 10.563, 17.682], [5.474, 6.524, 22.323], [7.566, 5.891, 18.181], [1.128, 11.005, 24.627], [10.384, 7.617, 19.552], [2.542, 7.576, 19.502], [6.957, 7.501, 14.322], [3.658, 10.597, 14.11], [6.42, 7.282, 17.862], [5.826, 10.047, 15.593], [5.281, 6.989, 19.45], [5.422, 1.991, 15.12], [7.283, 3.626, 14.939], [2.119, 7.902, 11.414], [0.414, 9.591, 17.787], [0.916, 7.288, 15.79], [5.499, 6.627, 16.512], [7.843, 1.085, 16.31], [10.336, 0.765, 19.732], [5.423, 9.016, 18.138], [9.026, 0.555, 11.232], [5.64, 9.791, 20.562], [1.339, 4.389, 15.775], [10.373, 5.867, 17.903], [5.509, 2.91, 19.482], [5.119, 6.3, 14.201], [7.459, 9.137, 14.777], [1.82, 10.721, 17.21], [8.569, 8.655, 10.975], [3.328, 8.922, 21.435], [5.216, 4.479, 20.592], [1.322, 5.89, 14.772], [8.644, 2.591, 15.681]]}, "run_times": ["melt and quench of 2 cells with the learned potential PET-MAD, 64 runs (173 atoms): 2,274 to 6,916 s each on 4 vCPUs (AMD EPYC, Intel Xeon).", "r²SCAN relaxation in VASP, 128 runs (173 atoms): 1,358 to 14,206 s each on 16 vCPUs (AMD EPYC, Intel Xeon).", "HSE06 single point in VASP, 4 runs (173 atoms): 2,264 to 3,886 s each on 16 vCPUs (AMD EPYC, Intel Xeon)."]}